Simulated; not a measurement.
{"material": "amorphous Sc₀.₉Si₀.₁O₁.₅₅ on 4H-SiC", "family": "amorphous insulators on GaN and silicon carbide", "design": {"channel": "4H-SiC", "host": "Sc", "guest": "Si", "share": 0.1, "nitrogen": 0}, "what": "one cell of amorphous Sc₀.₉Si₀.₁O₁.₅₅", "formula": "Sc38O65Si4", "method": "Quenched from the melt with the learned potential PET-MAD, which also gave the vibrations, and relaxed with its cell in r²SCAN (our DFT code). The gap with vibrations is from one snapshot, so its difference from the gap at rest is noisy. A gap is at Γ. It passes over one filled level for every 20 anions, and up to as many empty ones that are spread over fewer than ten atoms. Our DFT code is version 0.2.0, and VASP is version 6.6.1, in our patched build r10. PET-MAD gives forces in two ways, as the gradient of its energy and by a quicker direct prediction, which needn't agree with it. This cell was quenched with the gradient, and the glasses in the method's own check against measurements with the direct forces. The optical permittivity is from r²SCAN in VASP.", "check_against_measurements": {"summary": "Barriers for holes were compared with 18 photoemission values from three groups, mostly of simple oxides on GaN. A change of insulator within one group's values was 0.63 eV off, against 1.03 eV for predicting no change, but among the metal oxides alone it was hardly better than predicting no change. Barriers for electrons failed the same check (1.6 eV off, no better than no change), and oxynitrides, the interface's own dipole and the other properties are unchecked.", "properties": {"barrier for holes": {"bar": "missed, with an error in a change of 0.63 eV, where 0.5 was allowed and predicting no change gives 1.03", "least_change_taken_as_resolved": "0.65 eV"}}, "failed": {"barrier for electrons": "an error in a change of 1.63 eV, against a bar of 0.50 and 1.60 for predicting no change"}}, "known_limit": "Against 12 measured cases on GaN and SiC, ten of this method's conduction edges were within about 0.8 eV, as often high as low. MgO's was about 3 eV too low, and that of an oxide of Al and Ti 1.5 eV too high. So a change in the barrier for electrons between insulators was no better than predicting none.", "caveats": ["By our own rule, a cell is partly crystallised if its cations' strongest Bragg peak is over half a perfect crystal's. Glassy ones have 0.15 to 0.4 of it, and some lie between.", "The hybrid's gaps of these glasses can miss those of real films by about 2 eV either way. Silica's is 9.9 eV against a measured 8.9 (Afanas'ev and Stesmans, 2000), and MgO's barriers on GaN are 2.3 eV for holes and 0.1 for electrons, against a measured 1.2 and 2.8 (Supardan and colleagues, 2019)."], "quench_ps": 13.8, "partly_crystallised": false, "density_g_cm3": 3.488, "optical_permittivity_zz": 3.907, "gap_ev": {"r2scan": 4.387, "hse06": 5.484, "dielectric_dependent_pbe0": 6.292, "dielectric_dependent_pbe0_with_vibrations": 5.95}, "cations": {"Sc": {"anions_around": 5.789, "median_bond_angstrom": 2.106}, "Si": {"anions_around": 4.0, "median_bond_angstrom": 1.634}}, "largest_force_left_ev_angstrom": 0.031, "structure_from_learned_potential": {"lattice_angstrom": [[11.069, 0.0, 0.0], [0.0, 11.069, 0.0], [0.0, 0.0, 11.069]], "sites_fractional": [["Sc", 0.0689, 0.2759, 0.8035], ["Sc", 0.0021, 0.7943, 0.9188], ["Sc", 0.3691, 0.0503, 0.2365], ["Si", 0.2277, 0.6495, 0.4785], ["O", 0.3819, 0.7364, 0.7486], ["Sc", 0.0448, 0.5467, 0.7834], ["Si", 0.731, 0.3418, 0.1938], ["Sc", 0.8475, 0.524, 0.4054], ["O", 0.4138, 0.8832, 0.2792], ["O", 0.2285, 0.2525, 0.5276], ["O", 0.2796, 0.8944, 0.8755], ["Sc", 0.4282, 0.9168, 0.4765], ["O", 0.226, 0.7723, 0.1093], ["Sc", 0.2928, 0.7279, 0.9471], ["O", 0.0605, 0.9726, 0.951], ["O", 0.2278, 0.4321, 0.2379], ["O", 0.9188, 0.1647, 0.8769], ["O", 0.7993, 0.4667, 0.2343], ["O", 0.2993, 0.5282, 0.5156], ["Sc", 0.9628, 0.0218, 0.3671], ["O", 0.0163, 0.9632, 0.5476], ["Sc", 0.3273, 0.7352, 0.2551], ["O", 0.7766, 0.8343, 0.5831], ["O", 0.3884, 0.571, 0.9362], ["O", 0.9406, 0.6206, 0.9307], ["Sc", 0.9497, 0.7791, 0.587], ["Sc", 0.7288, 0.7888, 0.4043], ["Sc", 0.971, 0.0306, 0.744], ["O", 0.3017, 0.9407, 0.6244], ["Sc", 0.9945, 0.3143, 0.5204], ["Sc", 0.7023, 0.8672, 0.7576], ["O", 0.9451, 0.2167, 0.6635], ["O", 0.1336, 0.2179, 0.9731], ["O", 0.0248, 0.8514, 0.7446], ["O", 0.5627, 0.7891, 0.4601], ["O", 0.2616, 0.3934, 0.8183], ["Sc", 0.2216, 0.0653, 0.9098], ["O", 0.7748, 0.9803, 0.3821], ["O", 0.8088, 0.391, 0.5117], ["Sc", 0.0248, 0.7302, 0.2645], ["Sc", 0.7899, 0.2308, 0.7592], ["O", 0.724, 0.5519, 0.014], ["O", 0.909, 0.6248, 0.691], ["O", 0.353, 0.3577, 0.0464], ["Sc", 0.5016, 0.6196, 0.451], ["Sc", 0.0969, 0.9508, 0.1304], ["O", 0.0878, 0.4105, 0.6608], ["Sc", 0.659, 0.0713, 0.2628], ["O", 0.8193, 0.8213, 0.8927], ["O", 0.1533, 0.6826, 0.8504], ["Sc", 0.1716, 0.0753, 0.545], ["O", 0.5754, 0.9127, 0.8908], ["O", 0.1454, 0.1078, 0.743], ["O", 0.4939, 0.3956, 0.8507], ["O", 0.3074, 0.0536, 0.4185], ["Sc", 0.2154, 0.2633, 0.1304], ["Sc", 0.6195, 0.3764, 0.5373], ["O", 0.3422, 0.7407, 0.4558], ["O", 0.2437, 0.067, 0.1094], ["O", 0.7321, 0.2322, 0.2848], ["O", 0.0347, 0.1672, 0.4295], ["Si", 0.0835, 0.449, 0.2487], ["Si", 0.3631, 0.4263, 0.9186], ["Sc", 0.4947, 0.601, 0.7617], ["O", 0.9969, 0.4092, 0.8996], ["Sc", 0.4204, 0.4067, 0.2351], ["Sc", 0.6488, 0.5924, 0.1955], ["O", 0.6776, 0.5969, 0.3856], ["O", 0.3504, 0.2373, 0.2653], ["O", 0.7851, 0.0342, 0.7169], ["O", 0.4383, 0.2993, 0.6133], ["O", 0.9813, 0.0783, 0.1838], ["Sc", 0.6866, 0.0412, 0.5531], ["O", 0.0239, 0.5641, 0.1756], ["Sc", 0.2062, 0.8112, 0.7094], ["Sc", 0.4324, 0.9296, 0.7734], ["O", 0.5546, 0.9592, 0.6416], ["Sc", 0.5874, 0.0636, 0.9853], ["O", 0.733, 0.0193, 0.0921], ["Sc", 0.9159, 0.4853, 0.0459], ["O", 0.8012, 0.3132, 0.0648], ["O", 0.1733, 0.6515, 0.3427], ["O", 0.547, 0.5307, 0.6031], ["O", 0.5181, 0.0909, 0.1461], ["Sc", 0.5071, 0.2243, 0.7589], ["O", 0.6441, 0.2075, 0.8873], ["O", 0.0366, 0.3369, 0.159], ["Sc", 0.9551, 0.1921, 0.0498], ["O", 0.5962, 0.3918, 0.1501], ["O", 0.4614, 0.5985, 0.252], ["O", 0.0207, 0.4449, 0.3819], ["O", 0.9073, 0.7065, 0.4066], ["Sc", 0.6551, 0.3859, 0.9524], ["O", 0.1343, 0.6973, 0.5801], ["O", 0.6539, 0.2153, 0.63], ["Sc", 0.3964, 0.2183, 0.4449], ["O", 0.5048, 0.3772, 0.3946], ["O", 0.9571, 0.8138, 0.1088], ["Sc", 0.2718, 0.3893, 0.6266], ["O", 0.7478, 0.4178, 0.8046], ["O", 0.64, 0.6908, 0.7811], ["O", 0.4116, 0.1022, 0.8508], ["Sc", 0.783, 0.8519, 0.0702], ["O", 0.0821, 0.8947, 0.3058], ["O", 0.5446, 0.0794, 0.4186], ["Sc", 0.7864, 0.6022, 0.829], ["O", 0.706, 0.7609, 0.2056]]}, "structure_after_r2scan": {"lattice_angstrom": [[11.154, -0.025, 0.115], [-0.025, 11.237, -0.095], [0.115, -0.095, 10.868]], "sites_fractional": [["Sc", 0.0592, 0.2714, 0.801], ["Sc", 0.0005, 0.7929, 0.9146], ["Sc", 0.3654, 0.0499, 0.2321], ["Si", 0.2321, 0.6465, 0.475], ["O", 0.3847, 0.7386, 0.7527], ["Sc", 0.051, 0.5436, 0.784], ["Si", 0.7309, 0.3421, 0.1961], ["Sc", 0.8475, 0.5266, 0.4101], ["O", 0.4128, 0.8848, 0.2754], ["O", 0.2365, 0.2476, 0.5308], ["O", 0.2766, 0.8959, 0.876], ["Sc", 0.4284, 0.9167, 0.4734], ["O", 0.2241, 0.7744, 0.1141], ["Sc", 0.291, 0.732, 0.9467], ["O", 0.0581, 0.9715, 0.9484], ["O", 0.2258, 0.4286, 0.2405], ["O", 0.9157, 0.1645, 0.8784], ["O", 0.7995, 0.4659, 0.2363], ["O", 0.3008, 0.5262, 0.5088], ["Sc", 0.9593, 0.0234, 0.3719], ["O", 0.0107, 0.9678, 0.549], ["Sc", 0.3341, 0.734, 0.2525], ["O", 0.7817, 0.8205, 0.5871], ["O", 0.3922, 0.5801, 0.9472], ["O", 0.9366, 0.6201, 0.9259], ["Sc", 0.9537, 0.7718, 0.5843], ["Sc", 0.7324, 0.7882, 0.4054], ["Sc", 0.9667, 0.0249, 0.7398], ["O", 0.3024, 0.9386, 0.6226], ["Sc", 0.9876, 0.3155, 0.5192], ["Sc", 0.7009, 0.8628, 0.7576], ["O", 0.9377, 0.2168, 0.6614], ["O", 0.1321, 0.2189, 0.9699], ["O", 0.0288, 0.8499, 0.7397], ["O", 0.5641, 0.7917, 0.4534], ["O", 0.2664, 0.4181, 0.8167], ["Sc", 0.2163, 0.066, 0.9045], ["O", 0.7713, 0.9815, 0.387], ["O", 0.8043, 0.3924, 0.5119], ["Sc", 0.0339, 0.7298, 0.2592], ["Sc", 0.7852, 0.2247, 0.7615], ["O", 0.7252, 0.548, 0.0134], ["O", 0.9163, 0.6162, 0.6835], ["O", 0.352, 0.3623, 0.0452], ["Sc", 0.5043, 0.6237, 0.4523], ["Sc", 0.0942, 0.9526, 0.1298], ["O", 0.0885, 0.4028, 0.6597], ["Sc", 0.6583, 0.0732, 0.2664], ["O", 0.822, 0.8307, 0.8917], ["O", 0.1525, 0.6848, 0.8508], ["Sc", 0.1706, 0.0778, 0.542], ["O", 0.5711, 0.9158, 0.8901], ["O", 0.1373, 0.1068, 0.7383], ["O", 0.4961, 0.4037, 0.8534], ["O", 0.3093, 0.053, 0.4163], ["Sc", 0.2161, 0.2645, 0.1296], ["Sc", 0.6159, 0.3777, 0.5414], ["O", 0.3455, 0.7387, 0.4557], ["O", 0.2397, 0.069, 0.1066], ["O", 0.7308, 0.2333, 0.2862], ["O", 0.0379, 0.1688, 0.4298], ["Si", 0.0826, 0.4475, 0.2487], ["Si", 0.3656, 0.4383, 0.9218], ["Sc", 0.4966, 0.6055, 0.7679], ["O", 0.999, 0.4103, 0.9007], ["Sc", 0.4203, 0.4052, 0.2383], ["Sc", 0.6517, 0.591, 0.1963], ["O", 0.6799, 0.599, 0.3886], ["O", 0.3511, 0.2366, 0.2632], ["O", 0.7803, 0.0327, 0.7162], ["O", 0.4399, 0.3044, 0.6159], ["O", 0.9761, 0.0761, 0.1849], ["Sc", 0.6793, 0.0459, 0.5555], ["O", 0.0263, 0.5599, 0.1737], ["Sc", 0.2095, 0.8102, 0.7075], ["Sc", 0.4306, 0.9325, 0.7736], ["O", 0.5547, 0.9518, 0.6383], ["Sc", 0.5962, 0.062, 0.9883], ["O", 0.7336, 0.0169, 0.0962], ["Sc", 0.9131, 0.4865, 0.0453], ["O", 0.8019, 0.3133, 0.0638], ["O", 0.1793, 0.6528, 0.3379], ["O", 0.5444, 0.5335, 0.6054], ["O", 0.5197, 0.0904, 0.1486], ["Sc", 0.5021, 0.2292, 0.7639], ["O", 0.6373, 0.2096, 0.8916], ["O", 0.0368, 0.3332, 0.1625], ["Sc", 0.9547, 0.1928, 0.0542], ["O", 0.5978, 0.3902, 0.1523], ["O", 0.4653, 0.5962, 0.2543], ["O", 0.0185, 0.4479, 0.3847], ["O", 0.912, 0.7056, 0.4017], ["Sc", 0.654, 0.3859, 0.955], ["O", 0.1383, 0.693, 0.5798], ["O", 0.6492, 0.2151, 0.6326], ["Sc", 0.4001, 0.2159, 0.4452], ["O", 0.5067, 0.3733, 0.3947], ["O", 0.9606, 0.8118, 0.1069], ["Sc", 0.2731, 0.3913, 0.6244], ["O", 0.7493, 0.4113, 0.802], ["O", 0.6456, 0.6878, 0.7871], ["O", 0.4019, 0.1046, 0.8418], ["Sc", 0.7884, 0.8524, 0.0736], ["O", 0.0766, 0.8968, 0.3073], ["O", 0.5427, 0.0806, 0.422], ["Sc", 0.7883, 0.5908, 0.8198], ["O", 0.7103, 0.7571, 0.2052]]}, "run_times": ["r²SCAN and HSE06 on the channel's crystal in our DFT code (8 atoms): 8 s on 16 vCPUs (Intel Xeon).", "melt and quench of the insulator on the channel with PET-MAD, 10 runs (282 atoms): 779 to 1,860 s each on 16 vCPUs (AMD EPYC, Intel Xeon).", "r²SCAN relaxation of the stack in our DFT code, 10 runs (378 atoms): 153 to 546 s each on 16 vCPUs (AMD EPYC, Intel Xeon).", "melt, quench and vibrations of the glass with PET-MAD, on its energy's gradient, 6 runs (107 atoms): 3,267 to 3,553 s each on 4 vCPUs (AMD EPYC).", "r²SCAN relaxation of the glass in our DFT code, 6 runs (107 atoms): 120 to 359 s each on 16 vCPUs (AMD EPYC, Intel Xeon).", "levels of the glass in our DFT code, once with HSE06 and twice with dielectric-dependent PBE0, 6 runs (107 atoms): 250 to 1,252 s each on 16 vCPUs (AMD EPYC, Intel Xeon)."]}